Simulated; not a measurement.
{"material": "amorphous Hf₀.₇Nb₀.₃O₂.₁₅ on monolayer WS₂", "family": "amorphous insulators on monolayer channels", "design": {"channel": "WS2", "host": "Hf", "guest": "Nb", "share": 0.3, "nitrogen": 0}, "what": "one cell of amorphous Hf₀.₇Nb₀.₃O₂.₁₅", "formula": "Hf23Nb10O71", "method": "Quenched from the melt with the learned potential PET-MAD, which also gave the vibrations, and relaxed with its cell in r²SCAN (our DFT code). The gap with vibrations is from one snapshot, so its difference from the gap at rest is noisy. A gap is at Γ. It passes over one filled level for every 20 anions, and up to as many empty ones that are spread over fewer than ten atoms. The optical permittivity is from r²SCAN in VASP.", "check_against_measurements": {"summary": "This method failed its check, against 20 barriers for holes by photoemission on MoS₂ and WS₂ of one or more layers. A change of insulator was 1.31 eV off (root mean square), where 0.5 was allowed and predicting no change gives 1.28. The values were 1.0 eV off, and the worst, one each of TiO₂ and ZnO, 2.5 eV. Three changes of channel on silica were 0.95 eV off, against 0.57. Six conduction edges by internal photoemission were from 0.4 eV too low to 1.4 eV too high. These figures are from before hydrogen was tethered to the anions in the melt. The channel's gap, which the barrier for electrons subtracts, is unchecked, as are the density, the permittivity and the bonds.", "properties": {}}, "caveats": ["By our own rule, a cell is partly crystallised if its cations' strongest Bragg peak is over half a perfect crystal's. Glassy ones have 0.15 to 0.4 of it, and some lie between.", "The hybrid's gaps of these glasses can miss those of real films by about 2 eV either way. Silica's is 9.9 eV against a measured 8.9 (Afanas'ev and Stesmans, 2000)."], "quench_ps": 14.1, "partly_crystallised": false, "density_g_cm3": 6.535, "optical_permittivity_zz": 3.659, "gap_ev": {"r2scan": 4.242, "hse06": 5.123, "dielectric_dependent_pbe0": 6.113, "dielectric_dependent_pbe0_with_vibrations": 5.926}, "cations": {"Hf": {"anions_around": 5.826, "median_bond_angstrom": 2.071}, "Nb": {"anions_around": 5.5, "median_bond_angstrom": 1.943}}, "largest_force_left_ev_angstrom": 0.052, "structure_from_learned_potential": {"lattice_angstrom": [[11.614, 0.0, 0.0], [0.0, 11.614, 0.0], [0.0, 0.0, 11.614]], "sites_fractional": [["Hf", 0.6888, 0.7254, 0.1973], ["O", 0.8513, 0.8739, 0.864], ["O", 0.1038, 0.4415, 0.4821], ["Hf", 0.7768, 0.181, 0.9337], ["O", 0.8987, 0.2479, 0.6695], ["O", 0.344, 0.4321, 0.2217], ["O", 0.9471, 0.0181, 0.6458], ["O", 0.8015, 0.3579, 0.9563], ["O", 0.0618, 0.566, 0.0888], ["O", 0.216, 0.0826, 0.6704], ["O", 0.6802, 0.4741, 0.7194], ["O", 0.5244, 0.4978, 0.96], ["O", 0.2793, 0.8503, 0.5589], ["O", 0.1964, 0.7433, 0.0999], ["Nb", 0.9965, 0.0286, 0.9743], ["Hf", 0.0365, 0.1504, 0.7196], ["O", 0.1645, 0.5958, 0.6584], ["O", 0.1793, 0.6305, 0.8789], ["Hf", 0.4789, 0.1917, 0.0238], ["Hf", 0.9406, 0.3506, 0.5332], ["O", 0.7821, 0.9942, 0.4406], ["Hf", 0.3002, 0.2203, 0.7284], ["Hf", 0.365, 0.7916, 0.1378], ["O", 0.8571, 0.6795, 0.729], ["O", 0.5346, 0.8198, 0.2023], ["O", 0.4631, 0.0616, 0.1429], ["O", 0.9464, 0.4986, 0.6501], ["Nb", 0.2146, 0.585, 0.0202], ["O", 0.6211, 0.1231, 0.5899], ["O", 0.4458, 0.867, 0.0044], ["O", 0.5298, 0.3191, 0.1183], ["O", 0.071, 0.2137, 0.5405], ["Hf", 0.1893, 0.908, 0.7195], ["Hf", 0.658, 0.4358, 0.8838], ["O", 0.6917, 0.0089, 0.2185], ["Nb", 0.2984, 0.2834, 0.2514], ["O", 0.0207, 0.8838, 0.0351], ["O", 0.4157, 0.0304, 0.459], ["Nb", 0.5874, 0.9641, 0.1132], ["Hf", 0.487, 0.4857, 0.1254], ["O", 0.8115, 0.2398, 0.1871], ["Hf", 0.0253, 0.6162, 0.7681], ["Hf", 0.764, 0.1347, 0.3246], ["Nb", 0.9151, 0.5037, 0.9931], ["O", 0.7582, 0.7896, 0.3343], ["O", 0.0831, 0.0025, 0.8273], ["Hf", 0.0137, 0.7407, 0.1185], ["O", 0.0047, 0.7997, 0.2743], ["O", 0.8386, 0.7011, 0.1059], ["Nb", 0.7781, 0.7478, 0.9309], ["Hf", 0.8923, 0.8537, 0.6913], ["Hf", 0.9452, 0.9087, 0.3856], ["Hf", 0.0766, 0.1594, 0.3771], ["O", 0.3725, 0.2783, 0.3957], ["O", 0.7989, 0.4517, 0.5001], ["O", 0.8505, 0.0614, 0.035], ["O", 0.9406, 0.1616, 0.8693], ["O", 0.06, 0.7921, 0.7178], ["O", 0.9511, 0.6698, 0.9313], ["O", 0.2755, 0.3752, 0.6535], ["O", 0.5152, 0.975, 0.7703], ["O", 0.8676, 0.4756, 0.1683], ["O", 0.6183, 0.0784, 0.9871], ["O", 0.0963, 0.9796, 0.4414], ["O", 0.8214, 0.212, 0.4734], ["O", 0.3059, 0.851, 0.8152], ["O", 0.2342, 0.1116, 0.3218], ["Nb", 0.9331, 0.3388, 0.2005], ["O", 0.4502, 0.2229, 0.6456], ["O", 0.0993, 0.1189, 0.054], ["O", 0.6048, 0.2668, 0.8844], ["O", 0.156, 0.2477, 0.8297], ["O", 0.8952, 0.8111, 0.5194], ["O", 0.2431, 0.4275, 0.0004], ["O", 0.0024, 0.4678, 0.8686], ["O", 0.0105, 0.3434, 0.0534], ["O", 0.6053, 0.578, 0.2008], ["O", 0.3742, 0.6247, 0.0849], ["O", 0.5262, 0.8046, 0.4758], ["O", 0.6088, 0.1904, 0.3556], ["O", 0.7357, 0.1214, 0.7771], ["O", 0.7007, 0.6699, 0.5537], ["Hf", 0.4786, 0.8298, 0.8366], ["Hf", 0.4925, 0.1752, 0.4743], ["O", 0.7656, 0.5675, 0.9394], ["O", 0.4518, 0.718, 0.6949], ["O", 0.6904, 0.8335, 0.0481], ["O", 0.7366, 0.9174, 0.6424], ["Hf", 0.2718, 0.963, 0.404], ["O", 0.9651, 0.315, 0.3572], ["Hf", 0.7917, 0.1015, 0.6036], ["Hf", 0.7031, 0.8318, 0.4934], ["Nb", 0.4031, 0.7394, 0.5499], ["Hf", 0.1606, 0.2736, 0.9995], ["O", 0.3463, 0.5962, 0.4915], ["O", 0.3106, 0.2263, 0.0908], ["O", 0.3994, 0.1772, 0.8637], ["O", 0.9451, 0.0731, 0.3062], ["Hf", 0.5612, 0.1351, 0.7572], ["O", 0.3088, 0.8517, 0.2869], ["O", 0.6381, 0.7455, 0.8523], ["Nb", 0.7825, 0.552, 0.6224], ["Nb", 0.2269, 0.4944, 0.5605], ["O", 0.1379, 0.2913, 0.2449]]}, "structure_after_r2scan": {"lattice_angstrom": [[11.56, -0.278, -0.041], [-0.278, 11.545, -0.079], [-0.041, -0.079, 11.756]], "sites_fractional": [["Hf", 0.6904, 0.731, 0.1951], ["O", 0.8588, 0.8755, 0.8655], ["O", 0.1012, 0.4421, 0.4896], ["Hf", 0.7796, 0.1818, 0.9289], ["O", 0.9009, 0.2482, 0.6717], ["O", 0.3486, 0.4273, 0.2221], ["O", 0.9442, 0.0181, 0.6497], ["O", 0.7996, 0.3605, 0.9575], ["O", 0.0635, 0.5675, 0.0878], ["O", 0.2164, 0.0871, 0.6699], ["O", 0.6754, 0.4697, 0.7226], ["O", 0.5162, 0.4978, 0.9522], ["O", 0.2762, 0.8552, 0.5595], ["O", 0.1987, 0.7503, 0.093], ["Nb", 0.9909, 0.0234, 0.9687], ["Hf", 0.0376, 0.1535, 0.7197], ["O", 0.1665, 0.5971, 0.6643], ["O", 0.1822, 0.6319, 0.8789], ["Hf", 0.4778, 0.1876, 0.0204], ["Hf", 0.9387, 0.3495, 0.5354], ["O", 0.7773, 0.9913, 0.4442], ["Hf", 0.3045, 0.2264, 0.7287], ["Hf", 0.3668, 0.7979, 0.1402], ["O", 0.8536, 0.6768, 0.7339], ["O", 0.5371, 0.8201, 0.2007], ["O", 0.4634, 0.0565, 0.1384], ["O", 0.9435, 0.5021, 0.6507], ["Nb", 0.2149, 0.5882, 0.0189], ["O", 0.6195, 0.1199, 0.5889], ["O", 0.4516, 0.8652, 0.0028], ["O", 0.5329, 0.3228, 0.106], ["O", 0.0704, 0.2139, 0.5433], ["Hf", 0.1903, 0.9126, 0.7204], ["Hf", 0.6527, 0.4363, 0.8851], ["O", 0.6952, 0.0069, 0.2186], ["Nb", 0.2986, 0.2775, 0.2503], ["O", 0.0162, 0.8876, 0.044], ["O", 0.4092, 0.035, 0.4589], ["Nb", 0.5913, 0.9661, 0.1085], ["Hf", 0.4821, 0.4871, 0.1172], ["O", 0.8186, 0.2355, 0.1898], ["Hf", 0.0247, 0.6174, 0.7706], ["Hf", 0.7661, 0.1331, 0.3272], ["Nb", 0.9136, 0.5015, 0.9934], ["O", 0.7648, 0.7922, 0.3343], ["O", 0.0829, 0.003, 0.8263], ["Hf", 0.0178, 0.7421, 0.1213], ["O", 0.01, 0.7958, 0.2776], ["O", 0.8392, 0.7053, 0.1058], ["Nb", 0.7794, 0.7483, 0.9331], ["Hf", 0.8915, 0.8507, 0.6916], ["Hf", 0.9377, 0.9018, 0.3829], ["Hf", 0.074, 0.1581, 0.3814], ["O", 0.3787, 0.2763, 0.3904], ["O", 0.7936, 0.4426, 0.5058], ["O", 0.8469, 0.0615, 0.0276], ["O", 0.9428, 0.1635, 0.868], ["O", 0.0589, 0.7918, 0.7164], ["O", 0.9529, 0.67, 0.934], ["O", 0.2805, 0.3805, 0.6547], ["O", 0.5176, 0.9727, 0.7703], ["O", 0.8758, 0.4726, 0.1672], ["O", 0.6209, 0.0816, 0.9884], ["O", 0.0904, 0.9798, 0.4436], ["O", 0.8237, 0.2079, 0.4776], ["O", 0.3057, 0.8566, 0.8143], ["O", 0.2294, 0.1113, 0.3223], ["Nb", 0.9427, 0.3387, 0.203], ["O", 0.4529, 0.2268, 0.6436], ["O", 0.0971, 0.1175, 0.048], ["O", 0.6062, 0.2638, 0.8802], ["O", 0.1618, 0.2521, 0.8299], ["O", 0.8942, 0.8103, 0.5217], ["O", 0.2481, 0.4311, 0.0042], ["O", 0.9987, 0.4671, 0.8689], ["O", 0.0137, 0.3415, 0.0536], ["O", 0.6069, 0.5796, 0.1903], ["O", 0.3732, 0.6295, 0.0918], ["O", 0.5246, 0.8063, 0.4754], ["O", 0.6124, 0.1878, 0.3567], ["O", 0.7337, 0.1188, 0.7752], ["O", 0.7004, 0.6619, 0.5508], ["Hf", 0.4774, 0.828, 0.836], ["Hf", 0.4952, 0.1793, 0.4741], ["O", 0.7638, 0.568, 0.9423], ["O", 0.4467, 0.7197, 0.6927], ["O", 0.6938, 0.8366, 0.0484], ["O", 0.7344, 0.9086, 0.6436], ["Hf", 0.264, 0.9626, 0.4037], ["O", 0.9672, 0.3131, 0.3599], ["Hf", 0.7896, 0.0962, 0.6051], ["Hf", 0.7017, 0.8257, 0.4941], ["Nb", 0.3974, 0.7465, 0.5505], ["Hf", 0.1608, 0.2736, 0.9982], ["O", 0.3407, 0.6026, 0.4895], ["O", 0.3109, 0.2237, 0.0891], ["O", 0.4002, 0.1741, 0.8601], ["O", 0.9418, 0.0672, 0.3085], ["Hf", 0.5601, 0.1361, 0.7526], ["O", 0.3078, 0.8526, 0.2893], ["O", 0.6388, 0.7466, 0.8552], ["Nb", 0.7782, 0.5476, 0.624], ["Nb", 0.2272, 0.4977, 0.5661], ["O", 0.1363, 0.2883, 0.2442]]}, "run_times": ["r²SCAN and HSE06 on the channel in our DFT code, 2 runs (3 to 12 atoms): 22 to 28 s each on 16 vCPUs (AMD EPYC, Intel Xeon).", "melt, quench and vibrations of the glass with PET-MAD, 6 runs (104 atoms): 2,087 to 2,902 s each on 4 vCPUs (AMD EPYC).", "r²SCAN relaxation of the glass in our DFT code, 6 runs (104 atoms): 132 to 905 s each on 16 vCPUs (AMD EPYC, Intel Xeon).", "levels of the glass in our DFT code, once with HSE06 and twice with dielectric-dependent PBE0, 6 runs (104 atoms): 396 to 592 s each on 16 vCPUs (AMD EPYC, Intel Xeon).", "melt and quench of the film with PET-MAD, 16 runs (119 atoms): 1,606 to 1,951 s each on 4 vCPUs (AMD EPYC).", "relaxation of the sheet on the film with PET-MAD and D3, 16 runs (155 atoms): 489 to 597 s each on 4 vCPUs (AMD EPYC).", "r²SCAN+rVV10 relaxation of the stack in our DFT code, 16 runs (155 atoms): 74 to 277 s each on 16 vCPUs (AMD EPYC, Intel Xeon)."]}